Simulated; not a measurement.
{"material": "P6₃/mcm Mn₅Ge₃(10-10) on Pnma TiSi(110)", "family": "joints between two conductors", "design": {"substrate": "TiSi", "film": "Mn5Ge3", "fit": 1}, "method": "One abrupt interface between two stoichiometric slabs in vacuum, at 0 K, with the film strained to the substrate. Indices are on the axes of each space group's standard setting. Each crystal was relaxed beforehand in r²SCAN+rVV10 in VASP. The learned potential PET-MAD ranked its faces and endings, and with D3 chose the arrangement, and but for magnetic metals and some other magnets set the film's thinning and inner displacements and each slab's far face, which DFT holds as they are. r²SCAN+rVV10 in our DFT code (PAW, 480 eV, dipole correction) relaxed up to 6 Å on each side of the interface, and the same atoms of each slab alone, for up to three pairs of endings. The values are those of the pair with the highest work of separation less the cost of its two cuts, which is the potential's less what the bare slabs gain in DFT.", "check_against_measurements": {"summary": "The works were compared with published values for 30 pairs. The 6 pairs of solid elements, whose values rest on estimated surface energies, were 0.27 J/m² off (root mean square), but the 24 of a metal on a carbide, nitride or boride, mostly measured as liquid drops and then raised by 28% (the median by which the solid metals' calculated surface energies exceed their liquids' measured surface tensions), were 1.3 J/m² too high on average, and their differences hardly beat predicting none (1.15 against 1.26 J/m²). The work functions of 41 faces, nearly all of elements, were 0.31 eV off, and 0.11 eV too low on average. Works between other compounds, and the distance, are unchecked. About a fifth of the library was added after this comparison: most of its magnets, ordered alloys and semimetals, every crystal of over 24 atoms, and those with Pr, Nd or a noble gas.", "properties": {"work of separation": {"bar": "missed, with an error in a change of 1.18 J/m², against a bar of 0.45 and 1.44 for predicting no change", "least_change_taken_as_resolved": "1.45 J/m²"}, "contact potential": {"bar": "missed, with an error in a change of 0.41 eV, against a bar of 0.30 and 0.82 for predicting no change", "least_change_taken_as_resolved": "0.45 eV"}}}, "warnings": ["r²SCAN often makes a magnetic metal's moments too large, as it may Mn₅Ge₃'s.", "Nothing tests how far the two crystals would react in time, or whether this interface could be grown. Other faces, endings or oxygen contents can give very different values."], "substrate": {"formula": "TiSi", "space_group": "Pnma", "lattice_lengths_A": [6.5, 3.627, 4.988], "face": "(110)", "cells_in_the_ending": 1, "outer_planes_before_relaxing": "Si, Ti at 0.4 Å, Ti at 0.9 Å, Si₂ at 1.4 Å (the cut goes through a plane of Si₂, and leaves it partly filled, with Si)", "on_the_relaxed_bare_face": "each element's outermost atom lies at a depth of 0.0 Å for Si and 0.6 Å for Ti", "bare_work_function_eV": 4.37}, "film": {"formula": "Mn5Ge3", "space_group": "P6_3/mcm", "lattice_lengths_A": [7.166, 7.166, 4.981], "face": "(10-10)", "cells_in_the_ending": 1, "outer_planes_before_relaxing": "Ge₂, Mn₂ at 0.4 Å, Mn₂ at 1.0 Å, Mn₂Ge₂ at 2.5 Å", "on_the_relaxed_bare_face": "each element's outermost atom lies at a depth of 0.0 Å for Ge and 0.5 Å for Mn", "note": "The lattice lengths are the unstrained crystal's, and the bare levels the strained film's.", "bare_work_function_eV": 4.85}, "fit": "1 cell of Mn₅Ge₃(10-10) on 1 of TiSi(110), with [0001] along [001], in 37.1 Å² and 64 atoms; the film is strained by +3.9% and +0.1% in the plane and −2.2% along its normal", "values": {"work_of_separation_J_per_m2": 2.57, "shortest_distance_across_A": 2.53, "contact_potential_eV": 0.48}, "standard_errors": {"work_of_separation_J_per_m2": 0.07, "contact_potential_eV": 0.14, "shortest_distance_across_A": 0.05}, "definitions": {"work_of_separation_J_per_m2": "The energy to part the interface into two relaxed slabs, with the film still strained.", "shortest_distance_across_A": "The shortest distance between an atom of the substrate and one of the film.", "contact_potential_eV": "The film's work function less the substrate's, on the bare faces that join.", "standard_errors": "Rough allowances for tied endings, a field in a slab, charge in r²SCAN's bands or a semimetal's gap on the k-mesh. They aren't statistical, and leave out the method's own error."}, "search": ["the learned potential PET-MAD, with D3's dispersion, relaxed 32 placings of 2 pairs of endings, and has a work of separation of 3.33 J/m² for this one", "TiSi ends, before relaxing and in one cell of its face, in Si, Ti at 0.4 Å, Ti at 0.9 Å, Si₂ at 1.4 Å (the cut goes through a plane of Si₂, and leaves it partly filled, with Si)", "Mn₅Ge₃ ends, before relaxing and in one cell of its face, in Ge₂, Mn₂ at 0.4 Å, Mn₂ at 1.0 Å, Mn₂Ge₂ at 2.5 Å", "the potential has no spin, and was given V in place of Mn", "in the search, magnetic Mn₅Ge₃ kept its bulk's structure throughout"], "other_endings": ["in the same DFT with TiSi ending in Ti, Si₂ at 0.6 Å, Ti at 1.1 Å, Ti at 1.6 Å, which ranks 0.07 J/m² behind: contact potential +0.75 eV and work of separation 2.44 J/m², with a bare work function of 4.10 eV for TiSi and Ge–Ti nearest across (its joined cell's furthest atom, of Ti, moved 0.72 Å)", "another pair of endings ties with the first, in this ranking or in the potential's alone, so its values could have come first"], "bonding": "shortest distance across 2.53 Å (Mn–Si, the film's atom first); contacts within 1.17 times their covalent radii and 0.7 Å of both atoms' shortest: Mn–Si 13.5 per nm² at 2.53–2.79 Å, Ge–Ti 10.8 per nm² at 2.55–3.02 Å, Ge–Si 5.4 per nm² at 2.57–2.62 Å, Mn–Ti 13.5 per nm² at 2.77–3.18 Å", "magnetism": ["bulk Mn₅Ge₃ is ferromagnetic, with 2.8 to 3.5 µB on Mn and 15.3 µB for each formula unit, which came lowest from 7 collinear starts in VASP's r²SCAN before it was relaxed, by 80 meV for each magnetic atom; longer and non-collinear orders weren't tried, and the real crystal's may differ", "in our DFT code's spheres, which differ from VASP's, its magnetic atoms nearest the interface have 3.5 to 3.6 µB on Mn, against 3.6 µB on Mn at the bare face; inside the slab they have 2.9 µB on Mn", "with spins started as in the bulk, the joined cell has 66.8 µB, and its parts 68.9"], "moments_of_the_structures_atoms_bohr_magnetons": [0.0, 0.01, 0.02, -0.0, 0.0, -0.0, -0.0, 0.0, 0.0, 0.01, 0.0, 0.0, 0.0, -0.0, 0.0, 0.0, 0.0, -0.01, 0.02, 0.0, -0.0, -0.04, 0.05, -0.0, -0.0, -0.04, 0.08, -0.01, 0.0, -0.17, -0.21, -0.05, -0.17, -0.16, 3.51, 3.51, 3.81, 3.81, 3.48, 3.47, -0.18, -0.18, 3.5, 3.51, 2.87, 2.86, -0.16, -0.16, -0.16, -0.18, 2.92, 2.91, 3.47, 3.55, 3.35, 3.54, -0.18, -0.16, 3.56, 3.38, 3.61, 3.48, -0.12, -0.07], "structure": {"cell_A": [[4.988, 0.0, 0.0], [0.0, 7.443, 0.0], [0.0, 0.0, 38.4]], "symbols": "Si Ti Ti Si Si Ti Ti Si Si Ti Ti Si Si Ti Ti Si Si Ti Ti Si Si Ti Ti Si Si Ti Ti Si Si Ti Ti Si Ge Ge Mn Mn Mn Mn Mn Mn Ge Ge Mn Mn Mn Mn Ge Ge Ge Ge Mn Mn Mn Mn Mn Mn Ge Ge Mn Mn Mn Mn Ge Ge", "substrate_atoms": 32, "positions_from_the_learned_potential_A": [[1.84, 0.61, 7.11], [4.35, 0.01, 7.73], [0.6, 2.75, 8.23], [3.13, 2.14, 8.31], [0.63, 5.26, 8.58], [3.09, 4.51, 9.24], [1.85, 7.36, 9.64], [4.27, 6.59, 10.06], [1.82, 2.37, 10.36], [4.36, 1.62, 10.73], [0.65, 4.51, 11.18], [3.23, 3.75, 11.64], [0.73, 6.96, 11.91], [3.13, 6.2, 12.33], [1.85, 1.63, 12.78], [4.27, 0.88, 13.2], [1.77, 4.1, 13.48], [4.35, 3.35, 13.89], [0.62, 6.22, 14.33], [3.19, 5.51, 14.71], [0.75, 1.19, 15.12], [3.18, 0.5, 15.52], [1.93, 3.36, 15.88], [4.43, 2.62, 16.43], [1.83, 5.9, 16.58], [4.36, 5.14, 16.81], [0.59, 0.32, 17.8], [3.15, 6.96, 18.84], [0.56, 2.46, 19.13], [2.97, 1.97, 18.29], [1.82, 4.71, 18.72], [4.33, 4.64, 19.13], [3.05, 6.97, 31.29], [0.55, 2.46, 31.29], [4.29, 4.72, 30.92], [1.8, 4.72, 30.92], [0.55, 0.1, 30.36], [3.05, 1.89, 30.36], [3.05, 6.64, 28.9], [0.55, 2.79, 28.9], [3.05, 3.93, 28.9], [0.55, 5.5, 28.9], [3.05, 1.89, 27.43], [0.55, 0.1, 27.43], [4.29, 4.72, 26.87], [1.8, 4.72, 26.87], [0.55, 2.46, 26.5], [3.05, 6.97, 26.5], [3.05, 3.25, 25.22], [0.55, 6.19, 25.22], [4.29, 0.99, 24.85], [1.8, 0.99, 24.85], [0.55, 3.82, 24.29], [3.05, 5.61, 24.29], [3.05, 2.92, 22.83], [0.55, 6.51, 22.83], [3.05, 0.21, 22.83], [0.55, 1.78, 22.83], [3.05, 5.61, 21.36], [0.55, 3.82, 21.36], [4.29, 0.99, 20.8], [1.8, 0.99, 20.8], [0.55, 6.19, 20.43], [3.05, 3.25, 20.43]], "relaxed_positions_A": [[1.84, 0.61, 7.11], [4.35, 0.01, 7.73], [0.6, 2.75, 8.23], [3.13, 2.14, 8.31], [0.63, 5.26, 8.58], [3.09, 4.51, 9.24], [1.85, 7.36, 9.64], [4.27, 6.59, 10.06], [1.82, 2.37, 10.36], [4.36, 1.62, 10.73], [0.65, 4.51, 11.18], [3.23, 3.75, 11.64], [0.73, 6.96, 11.91], [3.13, 6.2, 12.33], [1.85, 1.63, 12.78], [4.27, 0.88, 13.2], [1.77, 4.1, 13.48], [4.35, 3.35, 13.89], [0.63, 6.23, 14.37], [3.2, 5.49, 14.79], [0.73, 1.24, 15.08], [3.14, 0.5, 15.52], [1.86, 3.4, 15.95], [4.3, 2.66, 16.31], [1.77, 5.89, 16.65], [4.33, 5.11, 17.06], [0.64, 0.54, 17.63], [3.17, 7.21, 18.1], [0.61, 3.01, 18.26], [3.05, 2.32, 18.41], [1.83, 5.13, 19.06], [4.27, 4.5, 19.58], [3.32, 7.39, 31.46], [0.83, 2.88, 31.46], [4.57, 5.13, 31.09], [2.07, 5.13, 31.09], [0.83, 0.51, 30.53], [3.32, 2.31, 30.53], [3.32, 7.06, 29.07], [0.83, 3.21, 29.07], [3.32, 4.35, 29.07], [0.83, 5.92, 29.07], [3.32, 2.31, 27.6], [0.83, 0.51, 27.6], [4.57, 5.13, 27.04], [2.07, 5.13, 27.04], [0.83, 2.88, 26.67], [3.32, 7.39, 26.67], [3.33, 3.66, 25.4], [0.85, 6.61, 25.35], [4.56, 1.39, 24.99], [2.07, 1.42, 24.95], [0.85, 4.27, 24.48], [3.36, 6.0, 24.44], [3.4, 3.23, 23.04], [0.84, 7.06, 22.88], [3.31, 0.56, 22.87], [0.82, 2.27, 22.94], [3.19, 5.65, 21.66], [0.64, 4.54, 21.74], [4.86, 1.95, 20.56], [2.43, 0.5, 20.41], [0.18, 6.83, 20.38], [2.45, 3.13, 20.75]], "largest_force_eV_per_A": 0.057}, "run_times": ["structure search with the learned potential PET-MAD and D3 (64 atoms): 216 s on 16 vCPUs (Intel Xeon).", "r²SCAN+rVV10 relaxation of a slab in our DFT code, 6 runs (32 to 64 atoms): 28 to 1,053 s each on 16 vCPUs (AMD EPYC, Intel Xeon).", "r²SCAN+rVV10 single point of a slab in our DFT code, 5 runs (32 to 64 atoms): 19 to 222 s each on 16 vCPUs (AMD EPYC, Intel Xeon)."]}